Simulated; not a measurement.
{"formula": "Ti6FeSb2", "space_group": "P-62m", "property": "magnetic moments under pressure", "method": {"name": "r²SCAN, from cells of slightly less and more volume with the shape and atoms relaxed, at 0 K", "program": "dft", "known_error": "In our tests of r²SCAN on three strongly magnetic metals, the net moment's fall with pressure was within 12% of the measured one in two of them, but three times too small in YFe₂, and in 29 crystals whose d ln m/d ln V was 1 or more, another meta-GGA found no magnetic order in half, and typically differed by a factor of two in the rest."}, "notes": ["The values leave out spin–orbit coupling.", "The remaining notes are on the crystal's structure and ground state.", "r²SCAN puts the magnetic metals Cr, Fe and Co too low in energy beside many of their compounds, so one that has been made can seem unstable, most of all where that element is among its competing phases.", "r²SCAN can give a metal moments that are too large, or that the real one lacks, and can choose the wrong order."], "values": {"log_moment_slope_with_log_volume": 4.0, "hydrostatic_bulk_modulus_GPa": 121}, "structure": {"cell": {"a": 7.314, "c": 3.382}, "sites": [["Ti", "3f", 0.3888, 0, 0], ["Ti", "3g", 0.7598, 0, 0.5], ["Fe", "1a", 0, 0, 0], ["Sb", "2d", "1/3", "2/3", 0.5]], "relaxed_in": "r²SCAN", "starting_structure": "a calculated one from the Alexandria database"}, "ground_state": {"method": "r²SCAN", "program": "dft", "energy_above_hull_meV_per_atom": 42, "magnetic_order": "ferromagnetic"}, "notes_on_the_results": {"notes": ["With 2% less and more volume (steps of 0.02 in ln V), and the shape and atoms relaxed, in the same magnetic order, the pressure changes by +2.54 and −2.32 GPa, which is a bulk modulus of 121 GPa. Each 1% of volume changes a by 0.26% and c by 0.47%.", "The integral of the spin density's size, which is 0.33 μB per atom, changes by −8.04% when squeezed and by +7.95% when stretched, so d ln m/d ln V is 4.00. The net moment changes by −0.097 and +0.093 μB per formula unit."]}, "run_times": {"this_property": ["r²SCAN relaxation in a fixed cell, 7 runs (9 atoms, 735 k-points, spin-polarised): from 27 s (2 steps) to 81 s (4 steps) on 16 vCPUs (Intel Xeon), summing to 5.8 min."]}}